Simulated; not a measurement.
{"reaction": "[GaH2(OtBu)]2 → 2 GaH2(OtBu)", "what": "Splitting the dimer of (tert-butoxo)dihydridogallium, in the gas", "ligands": {"OtBu": "tert-butoxo"}, "about": "Each species is calculated as one uncharged molecule in vacuum, in its lowest form found, whatever its form in a real solid, liquid or vapour. Molecules are chosen to fill series, and some have never been made.", "series": ["Splitting the dimer of MH2(OtBu), in the gas", "Splitting the dimer of Ga(OtBu)Z2, in the gas", "Splitting the dimer of GaH2Z, in the gas"], "method": {"program": "The DFT code, in Gaussian basis sets, with all electrons and scalar relativity (X2C).", "structures": "Shapes, conformers and spins were searched with the learned potential OrbMol-v2. The lowest few of each spin were then relaxed in PBE0-D3(BJ), which also gave the harmonic vibrations. That used x2c-TZVPPall on C and H, and the energies' basis on other atoms.", "energies": "Single points on those structures, each with a search for lower electronic states, in x2c-TZVPPall (quadruple zeta from K on) with added diffuse functions, and with no counterpoise correction. Open shells are unrestricted, and so is a singlet where that lowers it. Each species has the spin that is lowest in ωB97M-V, which is the main method. ωB97M(2) is a double hybrid.", "CCSD(T)": "On restricted Hartree–Fock orbitals, in x2c-TZVPPall, plus MP2's change on going to x2c-QZVPPall with added diffuse functions. Hf to Hg instead have cc-pwCVTZ-PP and cc-pwCVQZ-PP, with core potentials. The valence is correlated, with any shells just under it, and the rest is frozen. It isn't extrapolated to a complete basis.", "thermal_terms": "An ideal gas at 1 bar, of rigid rotors with PBE0-D3(BJ)'s unscaled harmonic vibrations. The entropy of modes under about 100 cm⁻¹ is damped by Grimme's formula. Only one conformer counts, so entropies and free energies of floppy molecules are rough. All the methods share these terms, and the spin–orbit shift.", "charges_and_bond_orders": "Intrinsic charges and spin populations come from the DFT code's own form of intrinsic atomic orbitals, and bond orders are Wiberg–Mayer indices in similar orbitals.", "spin_orbit_coupling": "Only degenerate radicals' first-order lowering is counted, from their PBE0 orbitals, or for a free atom from the DFT code's built-in PBE atom."}, "check_against_measurements": "This reaction counts as unchecked, as the check had too few cases like it. On 20 measured enthalpies of splitting dimers (halides of Li, Na, K, Al, Ga, In, Sn and Fe, and Al2Me6), ωB97M-V is off by a mean of 5 kJ/mol (3.1%), and passes the marks that were set beforehand.", "check_of_the_search": "Of 139 random reactions that were searched again, with 2.5 times the effort and other random starts, 0 of 263 species and 2 of 32 saddles came out over 4 kJ/mol lower. The largest fall in a barrier was 41 kJ/mol (13%). The reaction enthalpies moved by a mean of 0.1 kJ/mol (0.04%). That leaves out 1 whose repeat hadn't ended.", "products_less_reactants": {"enthalpy_at_298_K_kJ_per_mol": {"ωB97M-V": 199.6, "PBE0-D3(BJ)": 194.0, "r²SCAN-D4": 198.9, "ωB97M(2)": 198.7, "CCSD(T)": 203.5}, "agreement": "The 5 values agree on its sign. They span 10 kJ/mol, or 5% of ωB97M-V's.", "its_parts_kJ_per_mol": {"ωB97M-V electronic energy": 207.5, "spin–orbit shift": 0.0, "PBE0-D3(BJ) zero-point energy": -8.9, "heating to 298 K": 1.0}, "PBE0-D3(BJ)_entropy_at_298_K_J_per_mol_K": 210, "ωB97M-V_Gibbs_energy_at_1_bar_kJ_per_mol": {"298 K": 137, "500 K": 92, "700 K": 48}, "D3(BJ)_dispersion's_part_of_PBE0's_value_kJ_per_mol": 24.2}, "ceilings_on_the_rate": {"method": "A rough ceiling, as no path was searched: the equilibrium constant, times the rate at which the two products would rejoin if every collision of hard spheres 5 Å across did so, and at most kT/h. A barrier to rejoining, a change of spin or the need to line up makes the real rate lower, perhaps by powers of ten. It's the forward rate alone, in the high-pressure limit, so a small molecule at a reactor's pressure can be far slower, and a surface far faster. The rates aren't checked against measurements, and an error of 10 kJ/mol changes one 8-fold at 300 °C. The methods share their entropies, whose error can be tenfold too, and isn't in the spread.", "200 °C": {"log10_of_the_rate_per_s": {"ωB97M-V": -1.5, "PBE0-D3(BJ)": -0.9, "r²SCAN-D4": -1.4, "ωB97M(2)": -1.4, "CCSD(T)": -1.9}, "spread_across_methods_in_powers_of_ten": 1.0, "in_ωB97M-V": {"set_by": "the products' parting", "ΔH_kJ_per_mol": 198, "log10_of_the_prefactor_of_exp(−ΔH/RT)_per_s": 20.3}}, "300 °C": {"log10_of_the_rate_per_s": {"ωB97M-V": 2.4, "PBE0-D3(BJ)": 2.9, "r²SCAN-D4": 2.4, "ωB97M(2)": 2.4, "CCSD(T)": 2.0}, "spread_across_methods_in_powers_of_ten": 0.9, "in_ωB97M-V": {"set_by": "the products' parting", "ΔH_kJ_per_mol": 196, "log10_of_the_prefactor_of_exp(−ΔH/RT)_per_s": 20.3}}, "400 °C": {"log10_of_the_rate_per_s": {"ωB97M-V": 5.1, "PBE0-D3(BJ)": 5.5, "r²SCAN-D4": 5.1, "ωB97M(2)": 5.1, "CCSD(T)": 4.8}, "spread_across_methods_in_powers_of_ten": 0.7, "in_ωB97M-V": {"set_by": "the products' parting", "ΔH_kJ_per_mol": 195, "log10_of_the_prefactor_of_exp(−ΔH/RT)_per_s": 20.2}}}, "species": [{"species": "[GaH2(OtBu)]2", "name": "(tert-butoxo)dihydridogallium dimer", "formula": "C8H22Ga2O2", "spin": "singlet", "starts_relaxed": {"by the learned potential": 64, "by DFT, until clearly higher": 1}, "in_PBE0-D3(BJ)": {"bonds_to_the_centre": [{"ligand": "H", "count": 4, "distances_Å": {"Ga–H": 1.553}, "bond_order": 0.92, "relaxed_force_constant_N_per_m": 227, "ligand's_intrinsic_charge_e": -0.17}, {"ligand": "OtBu", "count": 2, "binds": "bridging", "distances_Å": {"Ga–O": [1.941, 1.942]}, "sum_of_those_bonds'_orders": 1.02, "ligand's_intrinsic_charge_e": -0.31}], "angles_degrees": {"H–Ga–H": [126], "H–Ga–O": [110], "O–Ga–O": [80]}, "distance_between_the_centres_Å": 2.977, "bond_order_between_the_centres": 0.03, "centre's_charge_e": {"intrinsic": 0.65, "Bader": 1.47}, "dipole_moment_D": 0.03, "highest_filled_level_eV": -7.26, "orbital_gap_eV": 6.96, "zero_point_energy_kJ_per_mol": 739.8, "entropy_at_298_K_J_per_mol_K": 548, "strongest_harmonic_infrared_bands_[cm⁻¹,km/mol]": [[632, 278], [700, 467], [959, 335], [1217, 256], [1975, 443]], "atoms_Å": "Ga 0.000 0.000 0.000; H 0.980 -0.098 -1.200; H -1.544 0.139 -0.095; C 0.411 3.251 0.194; C 1.316 2.472 1.133; C 2.695 2.280 0.520; C 1.416 3.171 2.478; O 0.706 1.195 1.357; H 0.333 2.748 -0.774; H -0.590 3.345 0.619; H 0.810 4.250 0.015; H 3.173 3.246 0.343; H 3.333 1.697 1.186; H 2.621 1.754 -0.433; H 0.429 3.264 2.934; H 2.063 2.611 3.159; H 1.843 4.168 2.364; Ga 1.197 -0.094 2.724; H 0.227 0.001 3.932; H 2.741 -0.234 2.809; C 0.752 -3.340 2.548; C -0.143 -2.556 1.602; C -1.520 -2.344 2.213; C -0.249 -3.264 0.262; O 0.483 -1.288 1.371; H 0.835 -2.831 3.513; H 1.752 -3.449 2.125; H 0.341 -4.333 2.733; H -2.009 -3.303 2.396; H -2.150 -1.759 1.542; H -1.440 -1.812 3.162; H 0.737 -3.372 -0.192; H -0.888 -2.700 -0.423; H -0.689 -4.255 0.383"}}, {"species": "GaH2(OtBu)", "name": "(tert-butoxo)dihydridogallium", "formula": "C4H11GaO", "spin": "singlet", "starts_relaxed": {"by the learned potential": 32, "by DFT, until clearly higher": 2}, "in_PBE0-D3(BJ)": {"bonds_to_the_centre": [{"ligand": "H", "count": 2, "distances_Å": {"Ga–H": 1.541}, "bond_order": 0.94, "relaxed_force_constant_N_per_m": 240, "ligand's_intrinsic_charge_e": -0.14}, {"ligand": "OtBu", "count": 1, "distances_Å": {"Ga–O": 1.776}, "bond_order": 0.91, "relaxed_force_constant_N_per_m": 367, "ligand's_intrinsic_charge_e": -0.4}], "angles_degrees": {"H–Ga–H": [128], "H–Ga–O": [112, 120]}, "centre's_charge_e": {"intrinsic": 0.72, "Bader": 1.39}, "dipole_moment_D": 1.12, "highest_filled_level_eV": -7.75, "orbital_gap_eV": 6.57, "zero_point_energy_kJ_per_mol": 365.4, "entropy_at_298_K_J_per_mol_K": 379, "strongest_harmonic_infrared_bands_[cm⁻¹,km/mol]": [[733, 181], [1008, 123], [1225, 122], [1995, 127], [2035, 142]], "atoms_Å": "Ga 0.000 0.000 0.000; H -1.108 0.120 1.065; H -0.151 -0.101 -1.538; C 2.925 -1.421 -0.736; C 2.859 -0.110 0.039; C 3.020 1.074 -0.905; C 3.940 -0.079 1.109; O 1.620 -0.016 0.729; H 3.893 -1.541 -1.226; H 2.775 -2.264 -0.059; H 2.152 -1.452 -1.509; H 2.248 1.059 -1.679; H 3.992 1.053 -1.403; H 2.939 2.010 -0.349; H 4.935 -0.148 0.664; H 3.875 0.849 1.679; H 3.808 -0.914 1.799"}}], "notes_on_the_results": {"remarks": ["The dimer is bridged by 2 OtBu."]}, "run_times": ["search over shapes, conformers and spins, with the learned potential OrbMol-v2, 2 runs (17 to 34 atoms): 127 to 339 s each on 4 vCPUs (AMD EPYC).", "PBE0-D3(BJ) relaxations and vibrations, in the DFT code (34 atoms): 477 s on 16 vCPUs (AMD EPYC).", "single points in four functionals, with PBE0's charges and bond orders, in the DFT code (34 atoms): 222 s on 16 vCPUs (AMD EPYC).", "PBE0-D3(BJ) relaxations and vibrations, in the DFT code (17 atoms): 117 s on 8 vCPUs (AMD EPYC).", "single points in four functionals, with PBE0's charges and bond orders, in the DFT code (17 atoms): 85 s on 8 vCPUs (AMD EPYC).", "CCSD(T) in a triple-zeta basis, and MP2 in a quadruple-zeta one, in the DFT code (34 atoms): 69 s on one H200.", "CCSD(T) in a triple-zeta basis, and MP2 in a quadruple-zeta one, in the DFT code (17 atoms): 124 s on 16 vCPUs (AMD EPYC)."]}